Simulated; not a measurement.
{"step": "HfNI3* → HfI3* + N*", "face": "HfN(100)", "about": "Part of a network of reactions for the thermal atomic layer deposition of HfN on itself. The slab was cut from the crystal at rev-vdW-DF2's lattice (a = 4.529 Å), and is 6.9 Å thick, with its lowest 50% of atoms held and Hf and N outermost. In rev-vdW-DF2 it had the lowest surface energy of 6 endings with the film's own formula, of 6 low-index faces that aren't polar, each in its smallest cell. In rev-vdW-DF2's tests of this slab with Cl, CO and an adatom, a finer k-mesh than the energies' moved an energy of adsorption by up to 0.02 eV (1.1%), a wider cell (where the site was the same) by 0.01 eV (0.6%), and more held layers by 0.07 eV (3.0%), where the percentages are of those energies' mean size. Its low work function can bring the program's warning of density in the vacuum, but 7.5 Å more vacuum moved the energies of NH₃, NH₂ and Br by at most 0.001 eV (0.1% of their binding). Vibrations are taken on a rigid slab, so by the reduced mass the stretch of a bond to one of its N, other than H's, can be a quarter or more too low.", "method": "Plane-wave PAW DFT in our DFT code. rev-vdW-DF2 made the structures and vibrations, from starts that learned potentials proposed, and r²SCAN+rVV10, optB88-vdW and RPBE are single points on those structures. optB88-vdW is close kin to rev-vdW-DF2, so their agreement shows little, and RPBE has no dispersion, so it binds large fragments too weakly. A star marks what is adsorbed. Each fragment is alone in its cell on a clean face, where a film that grows is crowded and rough. Energies are electronic, with no zero-point energy unless they say so. The slab is Hf40N40, with its lowest 40 atoms held, in a cell of 1.03 nm² by 22.5 Å, with a dipole correction. Its k-mesh is 2×2 shifted for structures and 3×3 for energies, which are extrapolated from a Gaussian smearing of 0.2 eV. Each energy had a search for lower electronic states. rev-vdW-DF2's also tested for a magnet, and the other methods have spin only where it found one. Wavenumbers are with the slab held still, so by the reduced mass the stretch of a bond to one of its atoms is too low, by up to about half where that atom is much the lighter. Reactants and products are each at their lowest found, and apart, from runs that aren't among those timed here. Atoms count as bonded within 1.22 times the sum of their covalent radii plus 0.1 Å, and hollows of different stacking aren't told apart.", "search": "The learned potential PET-MAD began 18 scans and 40 guesses with the bonds half made, and refined the lowest, which it also tried at 24 other places. Another learned potential climbed from 32 copies of the lowest tops. DFT tried 1 of the lowest paths, and a lower one may exist. Moves between sites and conformers are taken to be faster than the step. One calculator jumped between all these structures, which is the likely cause of any warning on its trajectory's energy.", "known_errors": ["Against 15 barriers of small molecules on Ru, Rh, Ir and NiAl, derived from measurements (three are those of functionals that match molecular beams, one of them RPBE), the mean absolute error was 0.41 eV (46% of the mean size) in rev-vdW-DF2, 0.50 (55%) in r²SCAN+rVV10, 0.35 (39%) in optB88-vdW and 0.16 (18%) in RPBE. On average rev-vdW-DF2 put the 7 from the gas 0.56 eV (77%) too low, the 5 splittings on the surface 0.29 eV (31%) too low and the 3 recombinations 0.28 eV (22%) too high. In rev-vdW-DF2, 29 differences between them of over 0.2 eV (0.87 on average) were 58% off, and 86% had the right sign. So rev-vdW-DF2 missed our pass mark (0.2 eV and 25%, with differences under 50% off and 85% right in sign). RPBE met it. Trends between faces are barely tested. No measured case had a halogen, a precursor or a large ligand, or was on Mo or a silicide.", "In all 26 whole reactions that were checked against tabulated enthalpies (of metal halides, carbonyls and RuO₄), all four methods put the way from the gaseous precursor to the film too far uphill, by a mean 1.6 to 1.9 eV a molecule (47% to 57% of the mean size). Their spread doesn't show this error, and how it's shared among the steps is unknown.", "A random 162 steps were searched again on PET-MAD alone, about three times as hard and from another seed. In rev-vdW-DF2 its top was over 0.1 eV lower (about 14% of a typical barrier) in 24, and that much higher in 11. Only 10 of the lower ones were converged saddles that lead to the products, and those were at most 0.5 eV lower.", "As a test of the program alone, VASP made r²SCAN+rVV10 single points on the same structures for 1099 steps of smaller fragments without spin. Its barriers differed from our DFT code's by a mean 0.004 eV (0.6% of their mean size), and by at most 0.03."], "outcome": "The top is a saddle that was converged on DFT's forces, with a negative curvature along its mode. DFT relaxations from its two sides gave the structures before and after it. Those could stop at 0.05 eV/Å, so either may be a shelf and no true minimum.", "top_above_the_reactants_eV": {"rev-vdW-DF2": 3.33, "r²SCAN+rVV10": 3.28, "optB88-vdW": 3.25, "RPBE": 3.34, "range": "0.09 eV, 3% of their mean size (0.08 eV without RPBE)"}, "reaction_energy_eV": {"rev-vdW-DF2": 2.85, "r²SCAN+rVV10": 2.76, "optB88-vdW": 2.8, "RPBE": 2.76, "range": "0.09 eV, 3% of their mean size (0.09 eV without RPBE)", "signs": "agree"}, "rates": {"about": "By transition-state theory, at kT/h over the highest in free energy of the top and the two sides, with no tunnelling, diffusion or count of equivalent paths. Where two fragments meet, a constant is per site, and is to be multiplied by both coverages. The adsorbate's atoms vibrate harmonically on a rigid slab, with imaginary modes and those under 50 cm⁻¹ raised to that, which understates the entropy of what is loosely bound.", "°C": [200, 300, 400], "forward": {"rev-vdW-DF2_zero_point_change_to_the_top_eV": -0.02, "rev-vdW-DF2_prefactor_over_the_top_at_300_°C_per_s": "3.5e+12", "log10_rate_constant_per_s": {"rev-vdW-DF2": [-22.8, -16.6, -12.2], "r²SCAN+rVV10": [-22.2, -16.2, -11.9], "optB88-vdW": [-21.9, -15.8, -11.6], "RPBE": [-22.9, -16.7, -12.3], "range": [1.0, 0.9, 0.7], "range_without_RPBE": [0.9, 0.8, 0.6]}}, "backward": {"rev-vdW-DF2_zero_point_change_to_the_top_eV": -0.01, "rev-vdW-DF2_prefactor_over_the_top_at_300_°C_per_s": "2.2e+12", "log10_rate_constant_per_s": {"rev-vdW-DF2": [7.3, 8.2, 8.8], "r²SCAN+rVV10": [6.8, 7.8, 8.5], "optB88-vdW": [7.6, 8.4, 9.0], "RPBE": [6.2, 7.3, 8.0], "range": [1.4, 1.1, 1.0], "range_without_RPBE": [0.8, 0.6, 0.5]}}}, "in_rev-vdW-DF2": {"apart": {"HfNI3*": "Hf to 4 Hf and 1 N; I to 1 Hf (×3); N to 1 Hf", "HfI3*": "Hf to 4 Hf and 1 N; I to 1 Hf (×3)", "N*": "N to 2 Hf"}, "along_the_path": {"before": {"eV_against_the_top_on_the_structures_mesh": -3.3, "parting_Hf1–N5_Å": 1.89, "bonded": "Hf to 4 Hf and 1 N; I to 1 Hf (×3); N to 1 Hf"}, "top": {"eV_against_the_top_on_the_structures_mesh": 0.0, "parting_Hf1–N5_Å": 3.88, "bonded": "Hf to 4 Hf and 1 N; I to 1 Hf (×2); I to 2 Hf; N to 2 Hf"}, "after": {"eV_against_the_top_on_the_structures_mesh": -0.18, "parting_Hf1–N5_Å": 3.88, "bonded": "Hf to 4 Hf and 1 N; I to 1 Hf (×3); N to 2 Hf"}}, "at_the_top": {"bonds_to_the_slab_Å": {"Hf1–N(s)": [2.09], "Hf1–Hf(s)": [3.03, 3.12, 3.12, 3.16], "I2–Hf(s)": [3.0], "I3–Hf(s)": [3.05, 3.23], "I4–Hf(s)": [3.01], "N5–Hf(s)": [1.98, 1.99]}, "own_bonds_Å": {"Hf1–I2": 2.83, "Hf1–I3": 3.49, "Hf1–I4": 2.81}, "bader_charge_e": -1.9, "bader_charges_e": {"Hf1": 1.19, "I2": -0.57, "I3": -0.6, "I4": -0.58, "N5": -1.32}, "work_function_eV": {"clean": 2.87, "with_it": 4.1}, "d_band_centre_of_the_bonded_atoms_when_clean_eV": 1.44, "moment_of_the_cell_μB": 0.62, "largest_move_of_a_slab_atom_Å": 0.52, "wavenumbers_cm-1": "35i 32 38 45 57 71 78 83 99 118 155 171 283 510 619", "structure_Å": "Hf1 0.00 0.00 2.11; I2 2.28 -1.48 2.90; I3 2.28 2.57 2.72; I4 -2.40 1.18 2.99; N5 -0.67 -3.79 1.61; Hf(s) -2.18 0.89 0.00; Hf(s) -1.09 -2.33 0.34; Hf(s) 0.95 1.99 0.03; Hf(s) 1.96 -1.11 -0.06; N(s) -0.13 -0.13 0.02; Hf(s) 3.90 2.92 -0.05; Hf(s) -0.17 -5.09 0.19"}}, "notes": ["Past the top further bonds part, to give HfI2* + I* + N*, so the path doesn't end at the equation's products, and any backward rate follows only from detailed balance."], "run_times": ["a search for a fragment's poses with the learned potential PET-MAD (85 atoms): 443 s on 16 vCPUs (AMD EPYC).", "a search for a step's saddles with the learned potential PET-MAD (85 atoms): 484 s on 16 vCPUs (Intel Xeon).", "rev-vdW-DF2 search for a saddle and its ends in our DFT code, with the learned potential PET-MAD choosing the steps, 2 runs (85 atoms): 337 to 1,057 s each on 16 vCPUs (AMD EPYC).", "rev-vdW-DF2 relaxation of a slab in our DFT code (80 atoms): 41 s on 16 vCPUs (AMD EPYC).", "rev-vdW-DF2 single point on a slab in our DFT code, with a search for lower electronic states, 3 runs (80 to 85 atoms): 29 to 1,120 s each on 16 vCPUs (AMD EPYC, Intel Xeon).", "r²SCAN+rVV10 single point on a slab in our DFT code, with a search for lower electronic states, 2 runs (80 to 85 atoms): 399 to 1,640 s each on 16 vCPUs (Intel Xeon).", "optB88-vdW single point on a slab in our DFT code, with a search for lower electronic states, 2 runs (80 to 85 atoms): 164 to 784 s each on 16 vCPUs (Intel Xeon).", "RPBE single point on a slab in our DFT code, with a search for lower electronic states, 2 runs (80 to 85 atoms): 51 to 1,089 s each on 16 vCPUs (AMD EPYC, Intel Xeon).", "searches for saddles and their ends with a learned potential, and not DFT (85 atoms): 26 s on one shared H100.", "rev-vdW-DF2 force constants of an adsorbate by finite differences in our DFT code (85 atoms): 1,295 s on 16 vCPUs (Intel Xeon)."]}